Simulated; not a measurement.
{"formula": "LiNbO3", "space_group": "Pnma", "property": "electric field gradients and quadrupole couplings", "method": {"name": "r²SCAN", "program": "dft", "known_error": "In our tests on 74 crystals, 83 quadrupole couplings of various elements lay typically 10% from the measured ones, and within 25% four times in five, though small ones can be far off."}, "notes": ["The gradients are for atoms at rest. Vzz is the tensor's principal value of largest size. A coupling is the size of eQVzz/h, for the isotope's tabulated quadrupole moment Q (Stone, IAEA, INDC(NDS)-0833, 2021). A site's number counts its element's sites in the structure's order.", "The remaining notes are on the crystal's structure and ground state.", "The gap in r²SCAN is typically 20 to 30% too narrow, by our tests."], "caution": "Some of these results are doubtful; see the notes after them.", "values": {"sites": {"Li": {"Vzz_1e21_V_per_m2": 0.135, "asymmetry": 0.97, "isotope": "7Li", "quadrupole_coupling_size_MHz": 0.13, "highest_NQR_line_MHz": 0.075}, "Nb": {"Vzz_1e21_V_per_m2": 1.36, "asymmetry": 0.55, "Vzz_axis": "at 63° to its shortest bond (to O)", "isotope": "93Nb", "quadrupole_coupling_size_MHz": 10.5, "highest_NQR_line_MHz": 1.71}, "O1": {"Vzz_1e21_V_per_m2": 1.07, "asymmetry": 0.51, "isotope": "17O", "quadrupole_coupling_size_MHz": 0.66, "highest_NQR_line_MHz": 0.189}, "O2": {"Vzz_1e21_V_per_m2": 0.89, "asymmetry": 0.43, "isotope": "17O", "quadrupole_coupling_size_MHz": 0.552, "highest_NQR_line_MHz": 0.16}}}, "measured": ["Measured on LiNbO3 (R3c): quadrupole coupling 0.0552 MHz (for Li, for ⁷Li).", "Measured on LiNbO3 (R3c): quadrupole coupling 22.02 MHz (for Nb, for ⁹³Nb)."], "structure": {"cell": {"a": 5.411, "b": 7.534, "c": 5.174}, "sites": [["Li", "4c", 0.0055, 0.25, 0.4994], ["Nb", "4a", 0, 0, 0], ["O", "4c", 0.4662, 0.25, 0.6177], ["O", "8d", 0.1903, 0.5597, 0.6843]], "relaxed_in": "r²SCAN", "starting_structure": "a calculated one from the Open Quantum Materials Database"}, "ground_state": {"method": "r²SCAN", "program": "dft", "energy_above_hull_meV_per_atom": 38, "magnetic_order": "none"}, "notes_on_the_results": {"notes": ["By Löwdin's projections, Nb's d orbitals hold 3.02 electrons, and dxy + dx²−y² − (dxz + dyz)/2 − dz² is +0.02, with z along the axis of Vzz. These counts move charge from anions to cations, so they compare only between sites with like neighbours, and to about 0.03 electron. A positive imbalance makes Vzz more positive, but uneven p orbitals, which aren't counted, often outweigh it.", "Where the asymmetry is near 1, Vzz's sign and axis say little.", "The remaining notes are on the crystal's structure and ground state.", "The crystal lies 38 meV per atom above another structure of this formula, a measured one (COD 2101175) in space group R3c."]}, "run_times": {"this_property": ["r²SCAN single point with electric field gradients (20 atoms, 200 k-points): 14 s on 4 vCPUs (AMD EPYC).", "r²SCAN single point (20 atoms, 200 k-points): 24 s on 4 vCPUs (AMD EPYC).", "Together these used 2.5 vCPU-minutes."]}}